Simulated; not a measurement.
{"formula": "Na2Sr2US6", "space_group": "C2/m", "property": "electric field gradients and quadrupole couplings", "method": {"name": "r²SCAN+rVV10", "program": "dft", "known_error": "In our tests on 74 crystals, 83 quadrupole couplings of various elements lay typically 10% from the measured ones, and within 25% four times in five, though small ones can be far off."}, "notes": ["The gradients are for atoms at rest. Vzz is the tensor's principal value of largest size. A coupling is the size of eQVzz/h, for the isotope's tabulated quadrupole moment Q (Stone, IAEA, INDC(NDS)-0833, 2021). A site's number counts its element's sites in the structure's order. The gradients are calculated with harder PAW data than usual, which can change the gradients at elements other than U by about a tenth.", "Spin–orbit coupling is left out, which can move the gradients at and beside U. In our tests it moved some heavy elements' by next to nothing, and Bi's in Bi₂Se₃ by over half.", "The remaining notes are on the crystal's structure and ground state.", "The gap in r²SCAN+rVV10 is typically 20 to 30% too narrow, by our tests.", "With spin–orbit coupling a gap in r²SCAN+rVV10 is usually too narrow, so it needn't be nearer the real one than the gap without."], "caution": "Some of these results are doubtful; see the notes after them.", "structure": {"cell": {"a": 7.324, "b": 12.217, "c": 6.839, "beta": 110.63}, "sites": [["Na", "4g", 0, 0.1727, 0], ["Sr", "4h", 0, 0.337, 0.5], ["U", "2c", 0, 0, 0.5], ["S", "4i", 0.2088, 0, 0.2707], ["S", "8j", 0.2224, 0.1496, 0.7317]], "relaxed_in": "r²SCAN+rVV10", "starting_structure": "a calculated one from the Alexandria database"}, "values": {"sites": {"Na": {"Vzz_1e21_V_per_m2": -0.48, "asymmetry": 0.46, "isotope": "23Na", "quadrupole_coupling_size_MHz": 1.21, "highest_NQR_line_MHz": 0.628}, "Sr": {"Vzz_1e21_V_per_m2": 3.5, "asymmetry": 0.02, "isotope": "87Sr", "quadrupole_coupling_size_MHz": 25.8, "highest_NQR_line_MHz": 4.3}, "U": {"Vzz_1e21_V_per_m2": 4.73, "asymmetry": 0.56, "Vzz_axis": "at 56° to its shortest bond (to S)"}, "S1": {"Vzz_1e21_V_per_m2": 0.82, "asymmetry": 0.86, "isotope": "33S", "quadrupole_coupling_size_MHz": 1.37, "highest_NQR_line_MHz": 0.767}, "S2": {"Vzz_1e21_V_per_m2": 1.71, "asymmetry": 0.7, "isotope": "33S", "quadrupole_coupling_size_MHz": 2.87, "highest_NQR_line_MHz": 1.55}}}, "ground_state": {"method": "r²SCAN+rVV10", "program": "dft", "energy_above_hull_meV_per_atom": 73, "magnetic_order": "none"}, "notes_on_the_results": {"notes": ["Where the asymmetry is near 1, Vzz's sign and axis say little."]}, "run_times": {"this_property": ["r²SCAN+rVV10 single point with electric field gradients (11 atoms, 135 k-points, 800 eV cutoff): 36 s on 16 vCPUs (Intel Xeon)."]}}